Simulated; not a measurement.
{"formula": "TlInCl3", "space_group": "P-3", "property": "relaxed structure and formation energy", "method": {"name": "r²SCAN+rVV10", "program": "our DFT code"}, "notes": ["A learned potential took the relaxation's first steps, and DFT finished it. No distortion of lower symmetry was looked for, except any that an order of spins or orbitals brings, so the crystal may be unstable against one.", "The values with spin–orbit coupling rest on a further run, with no atom moved. All the others leave it out. In our tests on six compounds, our DFT code and VASP differed by 0.01 eV per atom on average in the coupling's effect on the formation energy.", "The hull is built from a list of measured and predicted phases of these elements, in the same method. Most of those were relaxed by a learned potential and then loosely by DFT, which in a few left the potential's cell as it was.", "Without spin–orbit coupling, which lowers free atoms of Tl, Pb, Bi and Po, the cohesive energy is too high.", "A label such as Tl1 counts that element's sites, in the structure's order.", "The formation energy is relative to hcp Tl, fcc In and Cl₂ molecules.", "Without spin–orbit coupling, the gap in r²SCAN+rVV10 of a halide of Tl or Pb is typically about 10% too narrow."], "structure": {"cell": {"a": 8.083, "c": 10.507}, "sites": [["Tl", "2c", 0, 0, 0.2355], ["Tl", "2d", "1/3", "2/3", 0.3712], ["In", "2d", "1/3", "2/3", 0.7392], ["In", "2d", "1/3", "2/3", 0.9963], ["Cl", "6g", 0.0875, 0.3951, 0.12], ["Cl", "6g", 0.1004, 0.3842, 0.6193]], "relaxed_in": "r²SCAN+rVV10", "before_relaxation": {"source": "a guess, made by putting other elements into another crystal's structure, and relaxing or resizing it with learned potentials", "space_group": "P-3", "cell": {"a": 8.188, "c": 10.658}, "sites": [["Tl", "2c", 0, 0, 0.234], ["Tl", "2d", "1/3", "2/3", 0.3745], ["In", "2d", "1/3", "2/3", 0.7444], ["In", "2d", "1/3", "2/3", 0.9997], ["Cl", "6g", 0.0896, 0.3978, 0.1208], ["Cl", "6g", 0.1031, 0.389, 0.6238]]}}, "values": {"formation_energy_eV_per_atom": -1.305, "energy_above_hull_meV_per_atom": 1, "cohesive_energy_eV_per_atom": 3.09, "band_gap_eV": 3.32, "gap_is_direct": false, "least_direct_gap_eV": 3.42, "density_g_per_cm3": 4.75, "volume_Å3_per_atom": 29.73, "magnetic_order": "none", "formation_energy_with_spin_orbit_eV_per_atom": -1.267, "band_gap_with_spin_orbit_eV": 3.28, "least_direct_gap_with_spin_orbit_eV": 3.34, "dimensions_of_bonding": 3, "is_polar": false, "nearest_neighbours_Å": {"In–Cl": 2.46, "Tl–Cl": 3.15}, "neighbours": {"Tl1": "6 Cl (3 at 3.15 and 3 at 3.18 Å) [TlCl₆ octahedron, angles 76 to 106°]", "Tl2": "9 Cl (3 at 3.32, 3 at 3.35 and 3 at 3.37 Å)", "In1": "3 Cl at 2.46 Å and 1 In at 2.70 Å [InCl₃, with angles of 96°]", "In2": "3 Cl at 2.47 Å and 1 In at 2.70 Å [InCl₃, with angles of 95°]", "Cl1": "1 In at 2.47 Å and 2 Tl at 3.15 and 3.37 Å", "Cl2": "1 In at 2.46 Å and 3 Tl (1 at 3.18, 1 at 3.32 and 1 at 3.35 Å)"}, "shortest_distances_of_other_pairs_Å": {"Tl–In": 3.87}, "lowest_mixture_of_other_formulas": [{"formula": "Tl3InCl6", "space_group": "P4_2/m", "share_of_atoms": 0.667, "formation_energy_eV_per_atom": -1.358, "structure_is_by_analogy": true}, {"formula": "In7Cl9", "space_group": "Pa-3", "share_of_atoms": 0.267, "formation_energy_eV_per_atom": -1.137, "structure_is_from": "the Materials Project"}, {"formula": "InCl3", "space_group": "C2/m", "share_of_atoms": 0.067, "formation_energy_eV_per_atom": -1.461, "structure_is_by_analogy": true}], "energy_above_that_mixture_meV_per_atom": 1}, "notes_on_the_results": {"notes": ["Through its 6 Cl, Tl1 shares edges with 3 Tl, and corners with 3 Tl (Tl–Cl–Tl 145°) and 6 In. Through its 9 Cl, Tl2 shares faces with 2 In, edges with 6 Tl, and corners with 3 Tl and 3 In. Through its 3 Cl, In1 shares a face with 1 Tl, and corners with 6 Tl. Through its 3 Cl, In2 shares a face with 1 Tl, and corners with 3 Tl.", "Learned potentials relaxed some other structures of this formula and put them higher, and DFT didn't calculate them, so one may still be lower. The nearest are in space groups P2_1/c, P1 and Cm, and are estimated to lie about 35, 55 and 90 meV per atom higher.", "The relaxed crystal is itself among the listed phases, one built by analogy with a form of KInBr₃.", "No moments survive from a start with parallel spins.", "The band gap is indirect, from Γ to L. The least direct gap lies at Γ."], "on_the_method": {"known_error": "On compounds with a large volume per atom in our tests, it missed measured formation enthalpies by 0.06 eV per atom and volumes by 1.7% on average. Its competing phases and elements may have used any of our builds. Put on one zero, their energies agreed within 0.13 meV per atom in nine of ten, but about one magnetic run in fifty ended in another state."}}, "run_times": {"relaxation_and_ground_state": ["The learned potential PET-MAD, first guess at the structure, which DFT may not use (20 atoms): 7 s on 4 vCPUs (AMD EPYC).", "Our DFT code, r²SCAN+rVV10 single point (20 atoms, 18 k-points, spin-polarised): 7 s on 16 vCPUs (Intel Xeon).", "Our DFT code, r²SCAN+rVV10 single point (20 atoms, 12 k-points): 6 s on 4 vCPUs (Intel Xeon).", "Our DFT code, r²SCAN+rVV10 relaxation, 2 runs (20 atoms): 9 s (81 k-points, 2 steps) and 14 s (18 k-points, 7 steps) on 16 vCPUs (Intel Xeon).", "Our DFT code, r²SCAN+rVV10 single point with band energies, 2 runs (20 atoms, 18 k-points): 6 s (bands at 36 k-points) and 11 s (bands at 35 k-points) on 16 vCPUs.", "Our DFT code, r²SCAN+rVV10+SOC single point with band energies (20 atoms, 12 k-points, bands at 10 k-points): 18 s on 16 vCPUs (Intel Xeon).", "Together these used 18 vCPU-minutes."]}}